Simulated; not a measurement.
{"formula": "Ba3MnS5", "space_group": "I4/mcm", "property": "phonon spectrum", "method": {"name": "harmonic phonons by finite displacements in r²SCAN+rVV10", "program": "The DFT code for the forces and phonopy 4.13 for the interpolation, with our own scripts for the force constants and sums", "known_error": "In our tests of r²SCAN on magnetic insulators, mostly with a U, the highest optical frequency at Γ, without any longitudinal shift, was typically 1% from the measured one and at worst 35% (17 crystals), and the entropy, which lacks the spins' part, up to 22% too low (4)."}, "notes": ["The force constants are from frozen waves at 4 distinct wavevectors, on a superlattice that is at least 16 Å across.", "The sums over the modes are given whether or not the crystal survives to each temperature, and leave out anharmonicity, thermal expansion and the spins' part.", "An instability between the calculated wavevectors could be missed, as could a weak one to a uniform strain.", "The Debye temperature is that of a Debye spectrum with the same mean frequency, and can lie far from the usual one, which rests on the sound waves.", "The dispersion's lines are in the reciprocal axes of the conventional cell, and run from Γ up to the wave that doubles the primitive cell. A point with * is interpolated, which is least sure for the lowest branches, and can make a real mode imaginary. Without the LO–TO splitting, its longitudinal modes may be too low at ζ = 0, and any interpolated point is less sure.", "Wavevectors q are in the reciprocal axes of the conventional cell.", "The remaining notes are on the crystal's structure and ground state.", "Without a U, the gap in r²SCAN+rVV10 of a compound with moments on an open d shell can be several times too narrow.", "r²SCAN+rVV10 can choose the wrong magnetic order, or give one to a crystal that really has none."], "caution": "Some of these results are doubtful; see the notes after them.", "structure": {"cell": {"a": 8.316, "c": 13.889}, "sites": [["Ba", "4a", 0, 0, 0.25], ["Ba", "8h", 0.1626, 0.6626, 0], ["Mn", "4b", 0, 0.5, 0.25], ["S", "4c", 0, 0, 0], ["S", "16l", 0.1412, 0.6412, 0.3505]], "relaxed_in": "r²SCAN+rVV10", "starting_structure": "a calculated one from the Open Quantum Materials Database"}, "values": {"has_imaginary_modes": false, "highest_frequency_cm-1": 462, "optical_frequencies_at_gamma_cm-1": [47, 47, 54, 54, 62, 62, 65, 65, 76, 76, 80, 86, 94, 94, 97, 99, 100, 104, 119, 119, 120, 120, 123, 127, 127, 134, 138, 138, 142, 156, 156, 157, 162, 162, 169, 183, 203, 203, 206, 211, 222, 222, 222, 365, 365, 404, 404, 409, 409, 442, 444], "frequencies_at_zone_boundary_cm-1": {"q = (1/2, 1/2, 0)": [36, 46, 50, 54, 55, 57, 57, 62, 67, 69, 73, 76, 78, 91, 92, 94, 101, 101, 101, 103, 104, 105, 111, 113, 115, 121, 129, 130, 133, 133, 136, 142, 144, 144, 158, 163, 173, 179, 193, 194, 208, 208, 211, 213, 222, 240, 359, 364, 398, 404, 413, 417, 443, 450], "q = (0, 0, 1)": [37, 50, 50, 55, 55, 59, 59, 60, 66, 80, 80, 80, 82, 84, 89, 89, 101, 101, 102, 102, 103, 107, 115, 115, 115, 129, 130, 131, 132, 134, 143, 143, 144, 149, 157, 157, 166, 166, 194, 202, 202, 206, 214, 215, 223, 223, 355, 360, 400, 400, 411, 411, 442, 462], "q = (1/2, 0, 1/2)": [42, 42, 51, 51, 55, 55, 65, 65, 66, 66, 75, 75, 85, 85, 86, 86, 95, 95, 102, 102, 110, 110, 114, 114, 121, 121, 128, 128, 134, 134, 142, 142, 146, 146, 162, 162, 167, 167, 200, 200, 209, 209, 217, 217, 222, 222, 361, 361, 402, 402, 414, 414, 448, 448]}, "dispersion_cm-1": {"(ζ, 0, 0)": {"ζ = 0": [0, 0, 0, 47, 47, 54, 54, 62, 62, 65, 65, 76, 76, 80, 86, 94, 95, 97, 99, 100, 104, 119, 119, 120, 120, 123, 127, 127, 133, 138, 138, 142, 156, 156, 157, 162, 162, 169, 183, 203, 203, 207, 211, 222, 222, 222, 365, 365, 404, 404, 409, 409, 442, 444], "ζ = 1/2*": [45, 46, 47, 48, 54, 59, 60, 62, 68, 69, 74, 79, 81, 81, 84, 86, 88, 99, 100, 105, 111, 112, 115, 118, 121, 122, 128, 128, 135, 136, 139, 142, 144, 146, 158, 165, 168, 169, 199, 201, 208, 212, 215, 216, 222, 222, 360, 362, 401, 404, 413, 415, 443, 451], "ζ = 1": [37, 50, 50, 55, 55, 59, 59, 60, 66, 80, 80, 80, 82, 84, 89, 89, 101, 101, 102, 102, 103, 107, 115, 115, 115, 129, 130, 131, 132, 134, 143, 143, 144, 149, 157, 157, 166, 166, 194, 202, 202, 206, 214, 215, 223, 223, 355, 360, 400, 400, 411, 411, 442, 462]}, "(ζ, ζ, 0)": {"ζ = 0": [0, 0, 0, 47, 47, 54, 54, 62, 62, 65, 65, 76, 76, 80, 86, 94, 95, 97, 99, 100, 104, 119, 119, 120, 120, 123, 127, 127, 133, 138, 138, 142, 156, 156, 157, 162, 162, 169, 183, 203, 203, 207, 211, 222, 222, 222, 365, 365, 404, 404, 409, 409, 442, 444], "ζ = 1/4*": [31, 35, 44, 48, 53, 54, 56, 58, 63, 74, 74, 74, 80, 82, 84, 93, 95, 98, 98, 99, 103, 110, 113, 121, 121, 124, 130, 130, 133, 135, 138, 143, 148, 151, 159, 160, 168, 173, 189, 205, 206, 210, 213, 216, 219, 229, 362, 364, 401, 404, 411, 414, 443, 447], "ζ = 1/2": [36, 46, 50, 54, 55, 57, 57, 62, 67, 69, 73, 76, 78, 91, 92, 94, 101, 101, 101, 103, 104, 105, 111, 113, 115, 121, 129, 130, 133, 133, 136, 142, 144, 144, 158, 163, 173, 179, 193, 194, 208, 208, 211, 213, 222, 240, 359, 364, 398, 404, 413, 417, 443, 450]}, "(0, 0, ζ)": {"ζ = 0": [0, 0, 0, 47, 47, 54, 54, 62, 62, 65, 65, 76, 76, 80, 86, 94, 95, 97, 99, 100, 104, 119, 119, 120, 120, 123, 127, 127, 133, 138, 138, 142, 156, 156, 157, 162, 162, 169, 183, 203, 203, 207, 211, 222, 222, 222, 365, 365, 404, 404, 409, 409, 442, 444], "ζ = 1/2*": [29, 29, 44, 52, 56, 56, 63, 63, 68, 68, 70, 75, 80, 80, 81, 83, 103, 104, 106, 109, 110, 110, 115, 115, 120, 122, 122, 124, 132, 141, 141, 143, 149, 155, 155, 162, 165, 165, 188, 203, 203, 206, 212, 219, 223, 223, 360, 362, 401, 401, 411, 411, 443, 452], "ζ = 1": [37, 50, 50, 55, 55, 59, 59, 60, 66, 80, 80, 80, 82, 84, 89, 89, 101, 101, 102, 102, 103, 107, 115, 115, 115, 129, 130, 131, 132, 134, 143, 143, 144, 149, 157, 157, 166, 166, 194, 202, 202, 206, 214, 215, 223, 223, 355, 360, 400, 400, 411, 411, 442, 462]}}, "density_of_states": {"bin_width_cm-1": 25, "percent_of_modes": [0, 5, 14, 13, 15, 14, 8, 3, 11, 1, 0, 0, 0, 0, 4, 1, 7, 3, 1]}, "mean_frequency_cm-1": 163, "mean_frequency_by_element_cm-1": {"Ba": 83, "Mn": 248, "S": 194}, "debye_temperature_of_the_mean_frequency_K": 313, "widest_gap_cm-1": 115, "branch_groups": [{"branches": 46, "range_cm-1": [0, 240], "kinetic_energy_percent": {"S": 53, "Ba": 39}}, {"branches": 2, "range_cm-1": [355, 365], "kinetic_energy_percent": {"S": 100}}, {"branches": 4, "range_cm-1": [398, 417], "kinetic_energy_percent": {"S": 62, "Mn": 38}}, {"branches": 2, "range_cm-1": [442, 462], "kinetic_energy_percent": {"S": 53, "Mn": 47}}], "zero_point_energy_meV_per_atom": 30.4, "vibrational_free_energy_meV_per_atom": {"50 K": 29, "100 K": 24, "200 K": 2, "298 K": -32, "600 K": -177, "1000 K": -429}, "vibrational_entropy_J_per_K_mol_atoms": {"50 K": 5.5, "100 K": 14.7, "200 K": 28.1, "298 K": 37.1, "600 K": 53.9, "1000 K": 66.5}, "isochoric_heat_capacity_J_per_K_mol_atoms": {"50 K": 9.6, "100 K": 16.7, "200 K": 21.7, "298 K": 23.3, "600 K": 24.5, "1000 K": 24.8}, "isochoric_specific_heat_at_298_K_J_per_g_K": 0.334, "mean_on_site_force_constant_N_per_m": {"Ba": 66, "Mn": 272, "S": 93}, "rms_displacement_along_one_axis_at_298_K_Å": {"Ba": 0.111, "Mn": 0.098, "S": 0.125}, "rms_displacement_along_one_axis_at_0_K_Å": {"Ba": 0.042, "Mn": 0.045, "S": 0.06}, "rms_displacement_by_axis_at_298_K_Å": {"Ba": {"c": 0.12, "perpendicular to c": 0.107}, "Mn": {"c": 0.081, "perpendicular to c": 0.106}, "S": {"c": 0.129, "perpendicular to c": 0.122}}}, "ground_state": {"method": "r²SCAN+rVV10", "program": "dft", "energy_above_hull_meV_per_atom": 51, "magnetic_order": "antiferromagnetic"}, "notes_on_the_results": {"notes": ["No Born charges could be had, so the LO–TO splitting is left out near Γ, and the top of each band of modes may be too low. So may the highest frequency, and any gap between the bands may be too wide or not be real.", "The zone's boundary is listed only where a wave doubles the cell. The softest mode there has 43% of its kinetic energy on S, 41% on Ba and 15% on Mn. S moves furthest.", "The forces are those of its calculated antiferromagnetic order at 0 K."]}, "run_times": {"this_property": ["r²SCAN+rVV10 single point, 42 runs (spin-polarised): from 29 s (18 atoms, 128 k-points) to 2.8 min (36 atoms, 64 k-points) on 16 vCPUs, summing to 70 min.", "PBEsol+U single point, 8 runs (18 atoms, spin-polarised): from 12 s (16 k-points, light settings) to 32 s (3×3×3 k-mesh) on 4 vCPUs (Intel Xeon), summing to 2.5 min.", "PBEsol+U single point (18 atoms, 200 k-points, spin-polarised): 15 s on 16 vCPUs (AMD EPYC).", "PBEsol+U search for the lowest filling of the orbitals, 2 runs (18 atoms, 2×2×2 k-mesh, spin-polarised, light settings): 12 to 13 s each on 4 vCPUs (Intel Xeon).", "PBEsol+U relaxation, 2 runs (18 atoms, spin-polarised): 21 s (5×5×5 k-mesh, 2 steps) and 25 s (75 k-points, 5 steps) on 16 vCPUs (AMD EPYC).", "PBEsol+U single point with band energies, 2 runs (18 atoms, 200 k-points, spin-polarised): 40 s (bands at 7 k-points) and 44 s (bands at 61 k-points) on 16 vCPUs (AMD EPYC).", "phonopy, phonon spectrum and thermal properties from given force constants (18 atoms): 2 s on 4 vCPUs (AMD EPYC).", "phonopy, phonon density of states from given force constants (18 atoms): 2 s on 4 vCPUs (AMD EPYC).", "phonopy, phonon dispersion from given force constants (18 atoms): 2 s on 4 vCPUs (AMD EPYC).", "Together these used 20 vCPU-hours."]}}